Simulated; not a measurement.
{"formula": "Li2PbTeO6", "space_group": "R3", "property": "band gap", "method": {"name": "HSE06, without phonons or spin–orbit coupling, but for the values that name the coupling", "program": "dft", "known_error": "In our tests on 150 semiconductors to which it gave 1 to 4 eV, HSE06 missed the measured gap by 0.3 eV on average, and was up to about 1 eV too narrow in ionic ones."}, "notes": ["The change that spin–orbit coupling makes to the gap is from HSE06 made self-consistent with it.", "Coordinates of k are in the reciprocal axes of the conventional cell."], "structure": {"cell": {"a": 5.207, "c": 13.945}, "sites": [["Li", "3a", 0, 0, 0], ["Li", "3a", 0, 0, 0.4904], ["Pb", "3a", 0, 0, 0.2119], ["Te", "3a", 0, 0, 0.705], ["O", "9b", 0.0059, 0.3617, 0.4417], ["O", "9b", 0.0059, 0.7115, 0.6174]], "relaxed_in": "r²SCAN", "starting_structure": "a calculated one from the Alexandria database"}, "values": {"band_gap_eV": 2.48, "gap_type": "indirect", "valence_top_at": "zone-boundary point k = (0, 0.5, 1)", "conduction_bottom_at": "Γ", "least_direct_gap_eV": 2.65, "least_direct_gap_at": "Γ", "band_gap_with_spin_orbit_eV": 2.49, "least_direct_gap_with_spin_orbit_eV": 2.65}, "ground_state": {"method": "r²SCAN", "program": "dft", "energy_above_hull_meV_per_atom": 9, "band_gap_eV": 1.62, "band_gap_with_spin_orbit_eV": 1.63, "magnetic_order": "none"}, "notes_on_the_results": {"notes": ["The remaining notes are on the crystal's structure and ground state.", "The crystal lies 9 meV per atom above another structure of this formula, one from OQMD in space group Pnn2."]}, "run_times": {"this_property": ["HSE06 single point with band energies, 2 runs (10 atoms): 9 s (50 k-points, bands at 1 k-point) and 31 s (98 k-points, bands at 4 k-points) on 16 vCPUs (Intel Xeon).", "HSE06+SOC single point with band energies (10 atoms, 50 k-points, bands at 1 k-point): 42 s on 16 vCPUs (Intel Xeon).", "Together these used 22 vCPU-minutes."]}}